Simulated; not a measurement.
{"formula": "Rb4AuBr3", "space_group": "Cmmm", "property": "refractive index and optical absorption", "method": {"name": "r²SCAN+rVV10 by independent particles, moved to HSE06's gap, without excitons, local fields, phonons or spin–orbit coupling", "program": "dft", "known_error": "In our tests on 54 crystals with direct gaps over 1.2 eV, it missed the refractive index measured below the gap by 3% on average, while Abbe numbers were about a quarter too high, and absorption near the edge was often only half the measured."}, "notes": ["If p, d or f levels of Au form a band edge, spin–orbit coupling mixes them, which can shrink the spread between polarisations.", "The onsets share the error of HSE06's gap. In our tests on 150 semiconductors to which it gave 1 to 4 eV, HSE06 missed the measured gap by 0.3 eV on average, and was up to about 1 eV too narrow in ionic ones.", "Coordinates of k are in the reciprocal axes of the conventional cell.", "The remaining notes are on the crystal's structure and ground state.", "In our tests on compounds of Rh, Ir, Pd, Pt or Au with oxygen or a halogen, the gap in r²SCAN+rVV10 was typically 30 to 50% narrower than HSE06's, which may itself be too wide."], "caution": "Some of these results are doubtful; see the notes after them.", "structure": {"cell": {"a": 9.71, "b": 13.702, "c": 4.833}, "sites": [["Rb", "4g", 0.2483, 0, 0], ["Rb", "4j", 0, 0.2494, 0.5], ["Au", "2c", 0.5, 0, 0.5], ["Br", "2d", 0, 0, 0.5], ["Br", "4e", 0.25, 0.25, 0]], "relaxed_in": "r²SCAN+rVV10", "starting_structure": "a calculated one from the Alexandria database"}, "values": {"refractive_index_at_long_wavelengths": 1.74, "electronic_permittivity": 3.03, "refractive_index_at_589_nm": 1.8, "refractive_index_at_589_nm_by_polarisation": {"along a": 1.8, "along b": 1.79, "along c": 1.81}, "birefringence_at_long_wavelengths": 0.009, "birefringence_at_589_nm": 0.017, "abbe_number": 17, "onset_of_direct_absorption_at_1_per_μm_eV": 3.95, "onset_above_band_gap_eV": 0.0, "onset_of_direct_absorption_at_10_per_μm_eV": 4.05, "direct_absorption_at_589_nm_per_μm": 0, "efficiency_of_an_ideal_solar_cell_0.5_μm_thick_by_direct_absorption_percent": 0.0}, "ground_state": {"method": "r²SCAN+rVV10", "program": "dft", "energy_above_hull_meV_per_atom": 33, "magnetic_order": "none"}, "notes_on_the_results": {"notes": ["Every transition is moved up by 0.28 eV, which makes the least direct gap 3.95 eV, as in HSE06. That is also its band gap.", "The transition across r²SCAN+rVV10's least direct gap, at the zone-boundary point k = (0, 0, 0.5), is allowed: its Kane energy 2|p|²/m is 2.52 eV, as a mean over polarisations (0.00 along a, 0.00 along b and 7.5 along c).", "Some polarisation reaches 1 per μm at 3.95 eV, and at 4.26 eV all of them do, a spread of 0.31 eV. By axis, it is first reached at 4.25 eV along a, 4.26 eV along b and 3.95 eV along c.", "Up to 11 eV, the mean ε₂, smoothed by 0.1 eV, has peaks of 4.8 at 5.1 eV, 2.5 at 5.9 eV, 2.6 at 8.1 eV and 2.9 at 10.6 eV.", "Spin–orbit coupling, which is left out, narrows the least direct gap by 0.06 eV, and may move the onsets by as much."]}, "run_times": {"this_property": ["HSE06 single point with band energies (8 atoms, 16 k-points, bands at 2 k-points): 11 s on 16 vCPUs (Intel Xeon).", "r²SCAN+rVV10 single point with independent-particle optics (8 atoms, 54 k-points, 92 bands, k·p interpolation between the k-points): 60 s on 4 vCPUs (Intel Xeon).", "r²SCAN+rVV10 single point with independent-particle optics (8 atoms, 54 k-points, 1 k-point for the optics, 25 empty bands): 32 s on 4 vCPUs (Intel Xeon).", "Together these used 9.1 vCPU-minutes."]}}